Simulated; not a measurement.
{"formula": "Mg3AgAu2", "space_group": "P4/mmm", "property": "orbital make-up of the electronic states", "method": {"name": "r²SCAN, with Löwdin's projections of the states", "program": "our DFT code", "known_error": "In our tests on 61 crystals, our DFT code and VASP agreed within 0.05 eV on a centre and 1 point on a share nine times in ten, but another choice of orbitals often changes a share by 10 to 60% of itself, and typically moves a centre by 0.1 eV, or by 0.3 for an early metal's d and 0.7 for a metal's p."}, "notes": ["Our DFT code projects the states on free atoms' orbitals, made orthogonal by Löwdin's method, and our own script averages over energy, so counts and shares are approximate.", "A shell's centre is the mean energy of the middle 80% of its filled states, over all its element's atoms, and its marks are the means around their 10% and 90% points. Its count includes its share of the bonds, so a formally empty shell has one too.", "Energies are from the Fermi level, and states are counted down to −12 eV. A shell may have gaps between its marks, so its centre is a mean and needn't be a level. Weight in a distant band can pull a mark far out, and the centre too.", "Densities of states are of both spins, and are converged to about 5%, except beside narrow peaks and in dips. Those at the Fermi level are averaged over about 0.1 eV, so beside a steep edge they take in its tail.", "These states are calculated without spin–orbit coupling, which would split Au 5d."], "caution": "Some of these results are doubtful; see the notes after them.", "structure": {"cell": {"a": 3.286, "c": 9.816}, "sites": [["Mg", "1a", 0, 0, 0], ["Mg", "2g", 0, 0, 0.3278], ["Ag", "1d", 0.5, 0.5, 0.5], ["Au", "2h", 0.5, 0.5, 0.1657]], "relaxed_in": "r²SCAN", "starting_structure": "a calculated one from the Alexandria database"}, "values": {"filled_shells": {"Ag 4d": {"electrons_per_atom": 9.9, "centre_eV": -5.38, "lower_mark_eV": -6.1, "upper_mark_eV": -4.6}, "Au 5d": {"electrons_per_atom": 9.8, "centre_eV": -5.09, "lower_mark_eV": -6.1, "upper_mark_eV": -4.0}}, "states_at_the_fermi_level_per_eV_per_atom": 0.28, "mean_states_per_eV_per_atom_in_ranges_from_the_fermi_level": {"−1.5 to 0 eV": 0.28, "−0.3 to 0 eV": 0.27, "0 to 0.3 eV": 0.26, "0 to 1.5 eV": 0.26}, "shares_at_the_fermi_level_percent": {"Au 5d": 5, "Ag 4d": 2, "the rest": 93}, "states_at_the_fermi_level_per_eV_per_atom_of_its_element": {"Ag 4d": 0.027, "Au 5d": 0.045}}, "ground_state": {"method": "r²SCAN", "program": "our DFT code", "energy_above_hull_meV_per_atom": 11, "magnetic_order": "none"}, "notes_on_the_results": {"notes": ["Within 1.5 eV of the Fermi level the density of states, per eV and atom and averaged over about 0.1 eV, is highest (0.30) at −1.15 eV. Within 1.5 eV of the Fermi level it is lowest (0.24) at +1.40 eV.", "The rest of the states lies in shells that aren't named, such as most elements' outer s, or in no orbital, as between the atoms. At the Fermi level it is so large that the named shells are a poor description. Most metals' empty p shells aren't projected on, so their neighbours' counts and shares take in part of that weight.", "The remaining notes are on the crystal's structure and ground state.", "The crystal lies 11 meV per atom above another structure of this formula, one from Alexandria in space group P-3m1."]}, "run_times": {"this_property": ["Our DFT code, r²SCAN single point with density of states (6 atoms, 484 k-points, 2,800-point k-mesh for the density of states): 27 s on 4 vCPUs (AMD EPYC)."]}}